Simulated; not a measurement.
{"formula": "BaNb7O9", "space_group": "P4/mmm", "property": "barrier to an atom's migration", "of": {"atom": "O", "mechanism": "vacancy", "path": "the easiest"}, "method": {"name": "r²SCAN in a supercell, on paths from nudged elastic bands in the learned potential PET-MAD", "program": "The DFT code, with UPET 0.3.1 and ASE 3.30 for the paths"}, "notes": ["The barrier is the least energy, above the lowest form of one isolated vacancy, at which the hops that were found join into an endless path. The energy to make the vacancy, its binding to other defects, and zero-point motion are left out.", "The supercell has 68 atoms and repeats every 8.4 Å, with the crystal's lattice held. The vacancy is neutral, since the crystal is a metal.", "The potential's own figures and the size corrections come from structures that the learned potential PET-MAD relaxed and DFT didn't. The potential was trained on r²SCAN.", "Each energy has its own size correction, for the strain between the defect and its periodic copies, which the potential finds in a cell of 272 atoms.", "An element's sites are numbered in the order in which the structure lists them.", "The search follows a limited number of forms and hops, and can miss a lower path.", "Fixed settings of the search for hops, unless a run says otherwise: BFGS relaxes the defect's forms to 0.015 eV/Å or for 150 steps, whichever comes first. Each hop is first relaxed halfway along, in up to 5 of the roomiest ways past the atoms in between. Only hops that may bear on a barrier, and a few more, get a band, by one of those ways. Another way gets one only if its middle lies below that band's top, so a lower way can be missed. A band starts with 5 to 9 images between its ends, and has springs of 1 eV/Å² and the improved tangent. FIRE moves it to 0.3 eV/Å or for 25 steps, and then, with its top image climbing and looser limits for the others, to 0.04 eV/Å or for 80 steps. A band that passes a resting place is split there. A top image that hasn't settled is then moved on its own, by BFGS. A hop is given up if its ends relax to other places, if over 0.12 eV/Å is left on its top image, or if an atom jumps over 2.2 Å between images. In a larger cell BFGS relaxes each form and saddle to 0.01 eV/Å or for 110 steps, with a saddle kept from moving along its band. Any band still running 120 minutes into the search is stopped, and so is any relaxation at 180 minutes.", "Fixed settings of DFT's correction of a hop: it takes up to 10 quasi-Newton steps, which start from the potential's force constants and move no atom over 0.2 Å. They end once the next is predicted to change the energy by under 0.02 eV, or 0.06 after the last that is allowed, and that change is added. A saddle whose first forces reach 0.15 eV/Å (rms) is also tested by a step off it, if any step is left."], "caution": "Some of these results are doubtful; see the notes after them.", "structure": {"cell": {"a": 4.201, "c": 12.443}, "sites": [["Ba", "1a", 0, 0, 0], ["Nb", "1d", 0.5, 0.5, 0.5], ["Nb", "2h", 0.5, 0.5, 0.1684], ["Nb", "4i", 0, 0.5, 0.3285], ["O", "1c", 0.5, 0.5, 0], ["O", "2e", 0, 0.5, 0.5], ["O", "2g", 0, 0, 0.3345], ["O", "4i", 0, 0.5, 0.1608]], "relaxed_in": "r²SCAN", "starting_structure": "a measured one from the Crystallography Open Database"}, "values": {"barrier_eV": 2.4, "path_crosses_the_crystal": "in the ab plane", "hops_calculated_in_DFT": [{"between": "O1 and O4", "length_Å": 2.9, "direction": "in the ac plane", "saddle_above_the_lowest_form_eV": 2.4}], "neighbours_of_the_moving_atom": {"at_the_limiting_saddle": "1 Nb at 1.86 Å and 2 Ba at 2.51 Å", "nearest_other_atom_there": "O at 2.83 Å", "nearest_Nb_there_had_they_not_moved": "1.93 Å", "nearest_Nb_when_it_is_on_its_lattice_site": "3 at 2.10 Å"}, "size_correction_in_the_barrier_eV": 0.0, "by_the_learned_potential_alone": {"barrier_eV": 1.96, "energies_along_the_limiting_hop_without_size_correction_eV": [0.0, 0.76, 1.67, 1.95, 1.65, 1.2, 1.01], "limiting_hop_bows_by_Å": 0.3}}, "ground_state": {"method": "r²SCAN", "program": "dft", "energy_above_hull_meV_per_atom": 0, "magnetic_order": "none"}, "notes_on_the_results": {"notes": ["In PET-MAD the perfect supercell is slightly unstable: relaxed from small random shifts, its atoms end up to 0.10 Å from their sites, and its energy falls by 3.0 meV per atom, or 0.21 eV in all. The hops are those of the distorted supercell, with one of each kind standing for the rest.", "As the potential relaxes it, without DFT, the vacancy is lowest at O1. It is 0.91 eV higher at O3, 1.06 eV higher at O4 and 1.12 eV higher at O2.", "On the potential's vacancy and saddle, r²SCAN found forces of 0.61 eV/Å (rms). Relaxing them in r²SCAN moved atoms by up to 0.10 Å. That took 2 steps for the vacancy and 3 steps for the saddle.", "Of 14 candidate hops, the potential has a finished band for 9. With no correction for the cell's size, it has the limiting hop's top at 1.95 eV. The lowest hops that this calculation left to the potential are one from O4 to O4, of 2.97 Å along ⟨110⟩, with its top at 2.60 eV; one from O3 to O2, of 2.94 Å in the bc plane, at 3.28 eV; one from O3 to O4, of 3.01 Å in the bc plane, at 3.29 eV.", "Joining hops into one network in all three directions takes 4.07 eV, by a calculation that rests partly on structures which only the potential relaxed.", "In the supercell the potential has 1.95 eV for the saddle that limits its own easiest path, and on the same structures, with no atom moved, a second potential, PET-OMat, has 1.95 eV."]}, "run_times": {"this_property": ["The learned potential PET-MAD, relaxations and nudged elastic bands for a vacancy's hops, then single points of the smaller cell in PET-OMat (67 atoms, at least 9 paths, minima and saddles relaxed again with 271 atoms): 26 min on 16 vCPUs (AMD EPYC).", "The learned potential PET-MAD, finite-difference Hessian to precondition DFT's steps, 2 runs (67 atoms): 84 s each on 4 vCPUs (AMD EPYC).", "r²SCAN single point, 8 runs (67 atoms, 64 k-points): 35 s to 3.4 min each on 16 vCPUs (AMD EPYC), summing to 11 min.", "Together these used 10 vCPU-hours."]}}